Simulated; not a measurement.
{"material": "amorphous La₉₂Hf₈ oxide", "nominal_atomic_percent": {"Hf": 3.15, "La": 36.22, "O": 60.63}, "how_its_cells_were_made": "The learned potential PET-MAD-S 1.6 cooled 6 melts of about 100 atoms (starting temperature 3500 to 4100 K) at 77 to 270 K/ps, with its pressure corrected to DFT's, to 45% of their starting temperature, and then to 300 K in a few ps. VASP, in r²SCAN+rVV10 without spin, then relaxed each glass's atoms and volume at 0 K. Springs kept the hot anions from pairing. So fast a quench leaves more disorder than a real glass has, and the composition may really crystallise or unmix.", "cell": "Number 1 of 6. One cell's values scatter about the glass's.", "atoms_in_the_cell": {"Hf": 3, "La": 36, "O": 60}, "structure": {"method": "A learned potential's quench, last relaxed in r²SCAN+rVV10 by our DFT code.", "cubic_cell_side_angstrom": 11.815, "positions_angstrom": {"Hf": [[7.26, 7.53, 1.41], [4.81, 0.5, 10.95], [8.25, 1.19, 5.07]], "La": [[3.12, 11.29, 3.36], [8.6, 5.71, 9.47], [8.73, 9.41, 7.48], [5.94, 7.1, 6.84], [4.94, 5.74, 10.12], [2.74, 8.83, 9.71], [8.47, 0.46, 10.51], [1.56, 2.03, 5.37], [6.36, 2.68, 8.56], [0.8, 4.98, 4.16], [4.25, 6.23, 3.52], [9.47, 10.18, 1.66], [4.43, 9.09, 1.18], [0.86, 11.59, 11.62], [1.82, 5.61, 11.46], [6.75, 9.11, 10.23], [9.88, 5.78, 1.36], [2.43, 2.38, 9.4], [6.39, 9.91, 4.7], [0.6, 11.26, 7.98], [10.94, 2.86, 10.81], [3.05, 5.36, 7.19], [5.09, 2.95, 5.12], [8.14, 4.73, 4.63], [6.21, 0.92, 2.34], [3.03, 3.04, 1.79], [4.52, 11.33, 7.45], [10.15, 3.09, 7.29], [10.89, 8.35, 10.49], [10.24, 2.1, 2.46], [2.27, 8.81, 5.57], [6.54, 3.83, 0.74], [10.87, 11.1, 4.85], [1.06, 8.4, 1.85], [11.61, 6.21, 7.68], [10.09, 7.68, 4.64]], "O": [[4.21, 10.33, 5.33], [3.83, 7.09, 5.66], [9.42, 5.16, 6.67], [0.96, 7.2, 9.45], [5.29, 3.16, 2.66], [2.92, 8.46, 3.29], [8.96, 10.11, 9.79], [0.6, 2.77, 3.15], [10.4, 0.7, 0.52], [3.08, 4.27, 5.02], [8.99, 7.94, 2.47], [4.02, 7.29, 8.52], [5.35, 10.69, 2.74], [11.19, 9.32, 3.39], [2.72, 4.74, 9.41], [4.65, 2.34, 10.16], [6.36, 0.63, 4.73], [7.79, 2.73, 6.3], [10.4, 1.63, 5.37], [1.35, 3.09, 11.62], [9.52, 3.57, 0.76], [5.21, 4.75, 7.72], [7.43, 9.54, 0.71], [1.95, 1.2, 7.43], [4.29, 4.63, 0.39], [9.88, 7.5, 8.52], [4.77, 1.78, 7.1], [8.0, 8.03, 5.59], [10.79, 4.59, 9.28], [5.84, 7.44, 11.73], [11.36, 9.72, 0.54], [4.77, 10.14, 10.91], [6.91, 7.15, 8.92], [6.24, 9.6, 7.24], [2.96, 0.18, 10.14], [8.59, 11.19, 5.91], [0.59, 6.98, 5.49], [0.07, 1.14, 9.6], [5.88, 7.9, 2.8], [1.33, 11.43, 4.99], [2.19, 10.41, 1.35], [3.37, 1.65, 3.94], [8.16, 2.63, 3.52], [11.74, 6.76, 0.42], [8.77, 7.04, 11.47], [2.18, 5.45, 2.36], [2.51, 9.97, 7.64], [6.79, 1.24, 0.12], [8.88, 2.27, 9.19], [10.32, 5.51, 3.66], [2.76, 7.73, 0.06], [0.58, 4.07, 6.56], [6.29, 0.17, 9.43], [4.11, 0.94, 1.04], [10.96, 9.61, 6.56], [7.51, 5.57, 1.95], [6.85, 4.4, 10.3], [0.67, 10.05, 9.9], [6.01, 5.33, 4.92], [9.02, 0.06, 3.26]]}}, "density": {"method": "The volume that VASP's r²SCAN+rVV10 gave after the learned potential's quench.", "known_error": "It was 4% from the measured density (root mean square) in 45 oxide glasses and dense films.", "g_per_cm3": 6.54}, "thermal_conductivity": {"method": "Calculated by the harmonic theory of Allen and Feldman, in r²SCAN+rVV10 without spin, by our plane-wave PAW DFT code. That relaxed the cell's atoms again at its volume, to 0.003 eV/Å, and found its force constants by perturbation theory, at 500 eV and Γ. They were interpolated to 4×4×4 wavevectors, with the long-ranged forces of the Born charges. A mode's diffusivity sums its couplings to the others by the heat flux, and we gave that sum's delta function a Gaussian's standard deviation of 0.79 meV, which is four spacings of the lower half of the modes. The modes have Bose–Einstein statistics, and the structure is frozen at every temperature. Anharmonicity, the long free paths of sound waves, any electrons' heat and a film's interfaces are left out.", "known_error": "It usually reads low, and it failed its check on films. For about 55 bulk oxide glasses at room temperature, it gave a median 0.8 of the measured value, and 0.65 to 1.1 for eight in ten. About a quarter of those were measured as diffusivities, which we multiplied by our own heat capacities. For 19 oxide and nitride films the median was 0.8 too, but that range was 0.5 to 1.6, and it predicted the changes between one laboratory's films no better than assuming none. In–Zn and In–Ga–Zn oxides read 0.45 to 0.75, and no oxide of Hf or Zr could be checked. Other temperatures are nearly unchecked, and the cold values can be much lower still, as Si₃N₄'s was at 100 K.", "cautions": ["Some of these results are doubtful; see the notes after them."], "at_300_k_w_per_m_k": 0.74, "along_x_y_and_z_at_300_k_w_per_m_k": [0.698, 0.754, 0.768], "by_temperature_w_per_m_k": {"100 K": 0.442, "150 K": 0.572, "200 K": 0.654, "250 K": 0.706, "300 K": 0.74, "400 K": 0.779, "500 K": 0.799, "600 K": 0.81}, "notes_on_the_results": {"cautions": ["In this cell, some interpolated modes away from Γ are imaginary, and are left out."]}}, "dielectric_response": {"method": "Perturbation theory in r²SCAN+rVV10 by our DFT code, on a shifted 2×2×2 mesh, with the ions' part from the harmonic modes at Γ. One soft mode can dominate that part in a cell.", "known_error": "These weren't themselves checked against measurements. In 356 oxide cells both constants were a median 2% above those of a method in VASP, whose static constant erred by about 25% against measured oxides. That one was 1.6 to 1.8 times too high for five of nine films with much La or Zr, and only 0.4 to 0.6 of the four highest measured constants, those of Nb₂O₅, SrTa₂O₆, LaLuO₃ and a bismuth borate.", "electronic_dielectric_constant": 4.39, "static_dielectric_constant": 29.5, "mean_born_charges_e": {"Hf": 4.68, "La": 4.08, "O": -2.68}}, "notes_on_the_results": {"remarks": ["2 of the 6 melts showed Bragg peaks at first, and ended amorphous only when cooled again, faster."]}, "run_times": ["r²SCAN+rVV10 relaxation, perturbation theory with a field and Allen–Feldman sums in our DFT code (99 atoms): 761 s on 16 vCPUs (AMD EPYC)."]}